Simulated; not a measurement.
{"fragment": "CH3", "formula": "CH3", "covered_by": "CH3*, 6 in the cell, or 6.0 a nm²", "face": "Rh(111)", "about": "Part of a network of reactions for the thermal atomic layer deposition of Rh on itself. The slab was cut from the crystal at rev-vdW-DF2's lattice (a = 3.811 Å), and is 6.6 Å thick, with its lowest 50% of atoms held. In rev-vdW-DF2's tests of this slab with Cl, CO and an adatom, a finer k-mesh than the energies' moved an energy of adsorption by up to 0.01 eV (0.6%), a wider cell (where the site was the same) by 0.04 eV (2.1%), and more held layers by 0.06 eV (3.0%), where the percentages are of those energies' mean size. The clean slab has no moment in rev-vdW-DF2, but r²SCAN+rVV10 has a magnetic state that is 3 meV an atom lower, which isn't used.", "method": "Plane-wave PAW DFT in our DFT code. rev-vdW-DF2 made the structures and vibrations, from starts that learned potentials proposed, and r²SCAN+rVV10, optB88-vdW and RPBE are single points on those structures. optB88-vdW is close kin to rev-vdW-DF2, so their agreement shows little. RPBE has no dispersion, so it binds large fragments too weakly, to the slab and to each other. A star marks what is adsorbed. Energies are electronic, with no zero-point energy unless they say so. PET-MAD ran with D3 dispersion. The slab is Rh64, with its lowest 32 atoms held, in a cell of 1.01 nm² by 22.5 Å, with a dipole correction. Its k-mesh is 2×2 shifted for structures and 3×3 shifted for energies, which are extrapolated from a Gaussian smearing of 0.2 eV. Each energy had a search for lower electronic states. rev-vdW-DF2's also tested for a magnet, and the other methods have spin only where it found one. In a bond or a structure the slab's atoms are marked (s) and the layer's (l), and z is from the slab's highest atom under the layer alone. Atoms count as bonded within 1.22 times the sum of their covalent radii plus 0.1 Å, and hollows of different stacking aren't told apart. Wavenumbers are with the slab held still, so by the reduced mass the stretch of a bond to one of its atoms is too low, by up to about half where that atom is much the lighter. The layer is held still too, so the stretch of a heavy atom's bond to one of its light atoms can be several times too low. The layer's copies are spectators, and whatever the equation names is added to them. Every structure has that same count, which stay whole on the slab but are arranged anew, and its energy is taken against the layer alone, as its own search arranged it, which needn't be the lowest way. What is added can squeeze the spectators into the rest of a small cell, which can cost more than on a wide face at this coverage. Only a metal atom that is added, bare or in a complex, may bond to spectators, and not if one of its ligands is their like. Any other bond to one counts as another species, and so as another step. Whether such a layer would form, or last at a process's temperature, isn't tested here.", "the_layer_alone_in_rev-vdW-DF2": {"copies_by_their_bonds": {"C to 1 Rh": 3, "C to 3 Rh": 3}}, "known_errors": ["Against 9 binding energies of H, O and small molecules on Ru, Rh and Ir, derived from measurements, the mean absolute error was 0.33 eV (29% of the mean size) in rev-vdW-DF2, 0.49 (43%) in r²SCAN+rVV10, 0.33 (29%) in optB88-vdW and 0.29 (25%) in RPBE. In rev-vdW-DF2, all of them were too strong. RPBE's error is mostly that of NH₃ and two alkanes, which it binds too weakly or not at all. In rev-vdW-DF2, 7 differences between them of over 0.2 eV (0.61 on average) were 25% off, and 100% had the right sign. So rev-vdW-DF2 missed our pass mark (0.2 eV and 25%, with differences under 50% off and 85% right in sign). Trends between faces are barely tested. No measured case had a halogen, a precursor or a large ligand, or was on Mo or a compound.", "That check is of clean faces. Among spectators only two values were checked, water's binding among O on Ru and CO's barrier to burning among O on Rh (with 0.44 of a layer, against the measured 0.5), and the mean absolute error was 0.18 eV (20% of the mean size) in rev-vdW-DF2, 0.33 (37%) in r²SCAN+rVV10, 0.18 (21%) in optB88-vdW and 0.27 (30%) in RPBE. These are too few for a pass.", "A lower arrangement may exist. A fragment that is no step's reactant has seldom had such a start.", "Of 161 random states and tops on covered faces, a search twice as long from another seed found one lower by over 0.1 eV for 29 (18%), by 1.12 eV at most, and only a higher one for 25. It found one for 1 of the 2 that had none.", "In 14 random cases with no spin in the narrower cells, VASP's r²SCAN+rVV10 gave the saddles' heights over their two ends within 0.008 eV of this program's on average (1.0% of their mean size), and 0.04 eV at worst."], "search": "The learned potential PET-MAD relaxed 72 starts, and then 32 changes to the lowest. Some were set aside, as a spectator broke up (10 starts); a spectator rose out of contact with the slab (3 starts). Another learned potential relaxed the lowest again. DFT relaxed 6 of the proposed structures.", "reaction": "CH3(g) → CH3*", "its_energy_eV": {"covered": {"rev-vdW-DF2": -1.96, "r²SCAN+rVV10": -1.94, "optB88-vdW": -1.85, "RPBE": -1.14, "range": "0.82 eV, 48% of their mean size (0.11 eV without RPBE)", "signs": "agree"}, "clean": {"rev-vdW-DF2": -2.13, "r²SCAN+rVV10": -2.13, "optB88-vdW": -1.99, "RPBE": -1.41}}, "rise_from_the_clean_face_eV": {"rev-vdW-DF2": 0.17, "r²SCAN+rVV10": 0.19, "optB88-vdW": 0.14, "RPBE": 0.28, "range": "0.14 eV, 72% of their mean size (0.05 eV without RPBE)", "signs": "agree"}, "in_rev-vdW-DF2": {"bonded": "C to 3 Rh", "bonded_on_the_clean_face": "C to 3 Rh", "bonds_to_the_slab_Å": {"C1–Rh(s)": [2.26, 2.27, 2.33]}, "own_bonds_Å": {"C1–H2": 1.12, "C1–H3": 1.12, "C1–H4": 1.12}, "bader_charge_e": -0.22, "bader_charges_e": {"C1": -0.32, "H2": 0.03, "H3": 0.03, "H4": 0.04}, "work_function_eV": {"the_layer_alone": 4.39, "with_it": 4.25}, "wavenumbers_cm-1": "180 217 326 419 446 493 1145 1292 1298 2737 2786 2818", "to_the_nearest_spectators_Å": ["H3–H(l) 2.27", "H4–H(l) 2.27", "H2–H(l) 2.45"], "structure_Å": "C1 0.00 0.00 1.55; H2 0.03 -1.04 1.96; H3 -0.90 0.48 2.00; H4 0.88 0.54 1.97; Rh(s) 0.02 -1.53 -0.13; Rh(s) -1.29 0.81 -0.11; Rh(s) 1.40 0.82 -0.12; H(l) -0.70 2.69 2.50; H(l) 3.08 0.18 2.43; H(l) -1.37 -2.98 2.50"}, "run_times": ["a search for a fragment's layers with the learned potential PET-MAD (120 atoms): 3,478 s on 16 vCPUs (AMD EPYC).", "anneals by molecular dynamics, and relaxations with a learned potential, and not DFT, 2 runs (88 to 92 atoms): 90 to 118 s each on one shared H100.", "relaxations with a learned potential, and not DFT, 3 runs (88 to 92 atoms): 1 to 2 s each on one shared H100.", "rev-vdW-DF2 relaxation of a slab in our DFT code, 15 runs (88 to 92 atoms): 44 to 129 s each on 16 vCPUs (AMD EPYC, Intel Xeon).", "rev-vdW-DF2 single point on a slab in our DFT code, with a search for lower electronic states, 3 runs (88 to 92 atoms): 54 to 219 s each on 16 vCPUs (AMD EPYC, Intel Xeon).", "a search for a fragment's poses with the learned potential PET-MAD (68 atoms): 104 s on 16 vCPUs (AMD EPYC).", "a search for a fragment's poses among spectators with the learned potential PET-MAD (92 atoms): 400 s on 16 vCPUs (Intel Xeon).", "r²SCAN+rVV10 single point on a slab in our DFT code, with a search for lower electronic states, 2 runs (88 to 92 atoms): 123 to 137 s each on 16 vCPUs (AMD EPYC).", "optB88-vdW single point on a slab in our DFT code, with a search for lower electronic states, 2 runs (88 to 92 atoms): 41 to 45 s each on 16 vCPUs (AMD EPYC).", "RPBE single point on a slab in our DFT code, with a search for lower electronic states, 2 runs (88 to 92 atoms): 28 to 37 s each on 16 vCPUs (AMD EPYC).", "rev-vdW-DF2 force constants of an adsorbate by finite differences in our DFT code (92 atoms): 265 s on 16 vCPUs (AMD EPYC)."]}